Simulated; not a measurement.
{"formula": "Ba2LaAsO6", "space_group": "Fm-3m", "property": "band gap", "method": {"name": "HSE06, without phonons or spin–orbit coupling, but for the values that name the coupling", "program": "dft"}, "structure": {"cell": {"a": 8.411}, "sites": [["Ba", "8c", 0.25, 0.25, 0.25], ["La", "4a", 0, 0, 0], ["As", "4b", 0.5, 0.5, 0.5], ["O", "24e", 0.2793, 0, 0]], "relaxed_in": "r²SCAN", "starting_structure": "a calculated one from the Alexandria database"}, "values": {"band_gap_eV": 5.65, "gap_type": "indirect", "valence_top_at": "Γ", "conduction_bottom_at": "X", "least_direct_gap_eV": 5.7, "least_direct_gap_at": "X", "band_gap_with_spin_orbit_eV": 5.65}, "ground_state": {"method": "r²SCAN", "program": "dft", "energy_above_hull_meV_per_atom": 78, "band_gap_eV": 4.53, "magnetic_order": "none"}, "notes_on_the_results": {"notes": ["Spin–orbit coupling doesn't change the gap in r²SCAN on this structure, and so is taken not to change HSE06's."], "on_the_method": {"known_error": "In our tests on crystals other than halides to which it gave 4 to 6 eV, HSE06 missed 14 measured band gaps by 0.4 eV on average, nearly always too narrow, and 28 edges of absorption by as much, either way."}}, "run_times": {"this_property": ["HSE06 single point (10 atoms, 4×4×4 k-mesh): 8 s on 16 vCPUs (AMD EPYC).", "r²SCAN+SOC single point with band energies (10 atoms, 4×4×4 k-mesh, with a search for the band edges): 14 s on 16 vCPUs (AMD EPYC).", "Together these used 5.9 vCPU-minutes.", "Of these, the runs added for a study of the band edges with spin–orbit coupling used 3.7 vCPU-minutes."]}}